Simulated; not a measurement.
{"material": "amorphous SiZrO₄ on Si", "family": "amorphous insulators on silicon, germanium and other cubic channels", "design": {"channel": "Si", "host": "Si", "guest": "Zr", "share": 0.5, "nitrogen": 0}, "what": "one periodic stack of amorphous SiZrO₄ and Si(001), with two interfaces", "formula": "Zr20O96Si108", "method": "A stack is periodic, with two abrupt interfaces on Si(001), and has no native oxide, interlayer, hydrogen or fixed charge. The insulator has just enough extra anions to take the electrons of the faces' cut bonds. The insulator was melted and quenched between the faces by the learned potential PET-MAD, with every mass set to 25 u, under restraints that keep the channel whole, its back bonds free of anions, the anions apart and the film unpolarised. Then r²SCAN relaxed it for up to about eight steps at one k-point, with the channel's inner planes held, and lined up the two sides by the potentials at their atoms. The insulator's edges are medians over 6 cells of the glass alone, which PET-MAD quenched and r²SCAN relaxed. They are from PBE0 with 1/ε∞ of exact exchange, in one snapshot of PET-MAD's zero-point and 300 K vibrations. The channel's edges are HSE06's at r²SCAN's lattice, with the valence edge raised as spin–orbit coupling raises r²SCAN's. The code is our DFT code, but for the channel's lattice and spin–orbit shift and the glass's ε∞, which are VASP's.", "check_against_measurements": {"summary": "This method failed its check, against internal photoemission from one group on 12 channels and photoemission from seven groups on silicon. Between channels, a change in the insulator's conduction edge over the channel's valence edge was 0.68 eV off (root mean square), where 0.5 was allowed and predicting no change gives 0.70. A change of insulator was 0.69 eV off for electrons, against 0.64, and 0.87 for holes, against 0.92. Without silica, both were about twice as far off as predicting no change. Against internal photoemission, the conduction edges of insulators other than silica lay 0.5 eV too low on silicon, on average, and 0.5 eV too high on germanium. Barriers for holes were 0.7 eV too high on average, and Al₂O₃'s and HfO₂'s on silicon 0.9 to 2.3 eV too high. Nine of the alloy channels weren't compared, SiGe among them. The channel's gap, which the barrier for electrons subtracts, is unchecked, as are the density, the permittivity and the bonds.", "properties": {}}, "caveats": ["The potential feels no long-range field, and it sets where the ions near the interface end up, and so the interface's dipole. Melting eight pairs again in r²SCAN moved their mean barriers by up to 0.7 eV, and the standard errors leave that out.", "A stack has a gap if r²SCAN gives it over 0.3 eV at its one k-point. The others are averaged in, and the mean is unsound if they are the majority.", "By our own rule, a cell is partly crystallised if its cations' strongest Bragg peak is over half a perfect crystal's. Glassy ones have 0.15 to 0.4 of it, and some lie between.", "The hybrid's gaps of these glasses can miss those of real films by about 2 eV either way. Silica's is 9.9 eV against a measured 8.9 (Afanas'ev and Stesmans, 2000)."], "against_photoemission": "This very pair wasn't compared. In the check's Si₀.₆Hf₀.₄O₂ on Si, the insulator's conduction edge over the channel's valence edge is 0.28 eV above one group's measured value, and the barrier for holes is 1.22 eV above one group's measured value. In the check's SiO₂ on Si, the insulator's conduction edge over the channel's valence edge is 0.11 eV below the median of 3 series of measurements (whose values span 0.2 eV), and the barrier for holes is 1.13 eV above the median of 5 series of measurements (whose values span 0.5 eV). In the check's ZrO₂ on Si, the insulator's conduction edge over the channel's valence edge is 0.57 eV below the median of 3 series of measurements (whose values span 1.0 eV), and the barrier for holes is 0.30 eV above the median of 3 series of measurements (whose values span 0.6 eV). This design may miss by another amount.", "this_stack": {"electron_barrier_ev": 1.009, "hole_barrier_ev": 5.182, "r2scan_gap_at_one_k_point_ev": 1.092}, "mean_of_all_stacks": {"electron_barrier_ev": 1.685, "hole_barrier_ev": 4.507, "percent_with_a_gap": 90.0}, "partly_crystallised": false, "strongest_bragg_peak_of_the_cations": 0.194, "mean_atom_of_the_channel_faces": {"bonds_to_insulator_anions": 2.0, "bonds_to_insulator_cations": 0.0, "bonds_along_the_face": 0.0, "share_with_under_four_bonds": 0.0}, "largest_force_left_ev_angstrom": 0.337, "quench_ps": 13.8, "structure_from_learned_potential": {"lattice_angstrom": [[10.88, 0.0, 0.0], [0.0, 10.88, 0.0], [0.0, 0.0, 32.365]], "sites_fractional": [["Si", 0.0104, 0.0139, 0.4086], ["Si", 0.2081, 0.2197, 0.4234], ["Si", 0.989, 0.547, 0.4253], ["Si", 0.2137, 0.7333, 0.421], ["Si", 0.5175, 0.0424, 0.419], ["Si", 0.7369, 0.2358, 0.4232], ["Si", 0.5099, 0.5069, 0.4221], ["Si", 0.801, 0.82, 0.4225], ["Si", 0.1069, 0.3829, 0.3863], ["Si", 0.3681, 0.1394, 0.3782], ["Si", 0.1315, 0.8755, 0.3731], ["Si", 0.3715, 0.6274, 0.3826], ["Si", 0.6317, 0.3812, 0.3797], ["Si", 0.8725, 0.139, 0.3754], ["Si", 0.6285, 0.8894, 0.382], ["Si", 0.8714, 0.6518, 0.3773], ["Si", 0.0026, 0.2605, 0.3365], ["Si", 0.258, 0.0048, 0.335], ["Si", 0.0031, 0.7539, 0.3333], ["Si", 0.2465, 0.4978, 0.3403], ["Si", 0.5028, 0.2576, 0.3368], ["Si", 0.7505, 0.0041, 0.3359], ["Si", 0.5018, 0.7533, 0.3399], ["Si", 0.7539, 0.5079, 0.3375], ["Si", 0.125, 0.125, 0.2941], ["Si", 0.375, 0.375, 0.2941], ["Si", 0.125, 0.625, 0.2941], ["Si", 0.375, 0.875, 0.2941], ["Si", 0.625, 0.125, 0.2941], ["Si", 0.875, 0.375, 0.2941], ["Si", 0.625, 0.625, 0.2941], ["Si", 0.875, 0.875, 0.2941], ["Si", 0.0, 0.0, 0.2521], ["Si", 0.25, 0.25, 0.2521], ["Si", 0.0, 0.5, 0.2521], ["Si", 0.25, 0.75, 0.2521], ["Si", 0.5, 0.0, 0.2521], ["Si", 0.75, 0.25, 0.2521], ["Si", 0.5, 0.5, 0.2521], ["Si", 0.75, 0.75, 0.2521], ["Si", 0.125, 0.375, 0.2101], ["Si", 0.375, 0.125, 0.2101], ["Si", 0.125, 0.875, 0.2101], ["Si", 0.375, 0.625, 0.2101], ["Si", 0.625, 0.375, 0.2101], ["Si", 0.875, 0.125, 0.2101], ["Si", 0.625, 0.875, 0.2101], ["Si", 0.875, 0.625, 0.2101], ["Si", 0.0, 0.25, 0.1681], ["Si", 0.25, 0.0, 0.1681], ["Si", 0.0, 0.75, 0.1681], ["Si", 0.25, 0.5, 0.1681], ["Si", 0.5, 0.25, 0.1681], ["Si", 0.75, 0.0, 0.1681], ["Si", 0.5, 0.75, 0.1681], ["Si", 0.75, 0.5, 0.1681], ["Si", 0.125, 0.125, 0.1261], ["Si", 0.375, 0.375, 0.1261], ["Si", 0.125, 0.625, 0.1261], ["Si", 0.375, 0.875, 0.1261], ["Si", 0.625, 0.125, 0.1261], ["Si", 0.875, 0.375, 0.1261], ["Si", 0.625, 0.625, 0.1261], ["Si", 0.875, 0.875, 0.1261], ["Si", 0.0035, 0.9958, 0.0818], ["Si", 0.2545, 0.2452, 0.0836], ["Si", 0.0056, 0.4948, 0.0835], ["Si", 0.2466, 0.7528, 0.0851], ["Si", 0.5073, 0.9911, 0.084], ["Si", 0.7573, 0.2428, 0.0842], ["Si", 0.5057, 0.4948, 0.0841], ["Si", 0.7547, 0.7453, 0.0817], ["Si", 0.1302, 0.3661, 0.0409], ["Si", 0.3809, 0.1156, 0.0435], ["Si", 0.1292, 0.8724, 0.0381], ["Si", 0.3726, 0.6228, 0.0474], ["Si", 0.6326, 0.366, 0.0426], ["Si", 0.8841, 0.1231, 0.0391], ["Si", 0.6278, 0.8656, 0.0384], ["Si", 0.8852, 0.6196, 0.0399], ["Si", 0.9982, 0.2599, 0.9941], ["Si", 0.2809, 0.9789, 0.9977], ["Si", 0.0339, 0.7176, 0.996], ["Si", 0.2418, 0.5137, 0.0034], ["Si", 0.5246, 0.2184, 0.0026], ["Si", 0.7352, 0.0181, 0.9995], ["Si", 0.4686, 0.7558, 0.0017], ["Si", 0.7857, 0.4624, 0.0025], ["O", 0.811, 0.0135, 0.7569], ["O", 0.1111, 0.2401, 0.8552], ["O", 0.8071, 0.8296, 0.6811], ["Zr", 0.4317, 0.843, 0.7359], ["Zr", 0.6101, 0.5166, 0.6517], ["O", 0.4823, 0.6666, 0.9619], ["O", 0.2336, 0.0401, 0.6391], ["O", 0.4498, 0.1432, 0.7101], ["O", 0.3944, 0.9015, 0.6836], ["O", 0.8429, 0.34, 0.9035], ["O", 0.6261, 0.1381, 0.4327], ["Si", 0.3606, 0.3553, 0.4906], ["O", 0.1737, 0.3061, 0.5596], ["O", 0.4398, 0.2879, 0.526], ["Zr", 0.7562, 0.8234, 0.7411], ["Zr", 0.3285, 0.9298, 0.498], ["Zr", 0.7793, 0.7015, 0.8381], ["O", 0.0717, 0.0568, 0.7042], ["Zr", 0.5223, 0.794, 0.5815], ["O", 0.437, 0.5368, 0.6571], ["O", 0.1934, 0.7472, 0.8846], ["O", 0.4398, 0.4136, 0.4536], ["O", 0.4789, 0.0408, 0.8354], ["O", 0.1321, 0.9001, 0.786], ["Zr", 0.4361, 0.059, 0.6526], ["O", 0.5228, 0.9432, 0.6129], ["Si", 0.7713, 0.6909, 0.5853], ["O", 0.3666, 0.8076, 0.8317], ["O", 0.5555, 0.5126, 0.7821], ["O", 0.856, 0.5753, 0.5736], ["Zr", 0.0794, 0.726, 0.7805], ["O", 0.2216, 0.6344, 0.662], ["O", 0.1118, 0.1032, 0.4341], ["O", 0.7163, 0.1606, 0.7027], ["Zr", 0.553, 0.2614, 0.5746], ["Zr", 0.0085, 0.0031, 0.7584], ["O", 0.8289, 0.8437, 0.8817], ["Zr", 0.1613, 0.1173, 0.9064], ["O", 0.0323, 0.3281, 0.6889], ["O", 0.9409, 0.8231, 0.7501], ["O", 0.7939, 0.97, 0.9557], ["Si", 0.7703, 0.3184, 0.5153], ["O", 0.694, 0.757, 0.9385], ["O", 0.3577, 0.5653, 0.8628], ["Zr", 0.6586, 0.0137, 0.8379], ["O", 0.1997, 0.6221, 0.815], ["O", 0.2654, 0.259, 0.4684], ["Zr", 0.5168, 0.4591, 0.8396], ["O", 0.2936, 0.3119, 0.9007], ["O", 0.3161, 0.4582, 0.9641], ["O", 0.7967, 0.272, 0.468], ["O", 0.229, 0.0307, 0.538], ["O", 0.7002, 0.8543, 0.8082], ["O", 0.3784, 0.8683, 0.9881], ["O", 0.6766, 0.5026, 0.7094], ["Si", 0.0237, 0.2745, 0.8172], ["O", 0.6551, 0.3417, 0.8476], ["O", 0.8289, 0.2659, 0.6439], ["O", 0.8449, 0.8115, 0.5999], ["Si", 0.8639, 0.8954, 0.6411], ["Si", 0.9532, 0.4623, 0.5682], ["O", 0.6292, 0.1198, 0.9878], ["Zr", 0.226, 0.4136, 0.851], ["O", 0.7981, 0.0284, 0.6369], ["Si", 0.2276, 0.6066, 0.7115], ["O", 0.899, 0.3553, 0.539], ["O", 0.8488, 0.5712, 0.879], ["O", 0.294, 0.7167, 0.7371], ["Si", 0.0924, 0.0413, 0.6558], ["O", 0.7692, 0.7748, 0.4681], ["Si", 0.7348, 0.8849, 0.9197], ["O", 0.1396, 0.6129, 0.987], ["O", 0.9909, 0.1722, 0.7845], ["O", 0.0771, 0.5238, 0.5499], ["O", 0.6821, 0.7149, 0.5459], ["O", 0.9117, 0.921, 0.4319], ["O", 0.2449, 0.2239, 0.7512], ["O", 0.102, 0.3896, 0.7971], ["Si", 0.6416, 0.5818, 0.7501], ["O", 0.8993, 0.3525, 0.834], ["O", 0.5811, 0.7137, 0.7333], ["O", 0.7179, 0.505, 0.9609], ["Si", 0.6817, 0.0779, 0.7417], ["Zr", 0.611, 0.5997, 0.9258], ["Si", 0.2826, 0.6918, 0.85], ["Zr", 0.4093, 0.1695, 0.7683], ["O", 0.9915, 0.7641, 0.9507], ["O", 0.3913, 0.177, 0.6012], ["O", 0.6099, 0.406, 0.6049], ["O", 0.0401, 0.9874, 0.8971], ["O", 0.6289, 0.9572, 0.8948], ["O", 0.0701, 0.4676, 0.8837], ["O", 0.5019, 0.4404, 0.9086], ["Zr", 0.1468, 0.3656, 0.7354], ["O", 0.249, 0.8092, 0.4623], ["O", 0.6128, 0.1445, 0.7795], ["O", 0.6867, 0.4406, 0.5147], ["O", 0.6184, 0.6199, 0.8603], ["O", 0.2549, 0.0262, 0.857], ["O", 0.2481, 0.0397, 0.9539], ["Si", 0.7358, 0.1532, 0.6534], ["O", 0.092, 0.5908, 0.7329], ["O", 0.7004, 0.2139, 0.5427], ["O", 0.3784, 0.3427, 0.8176], ["O", 0.1093, 0.6336, 0.4356], ["Si", 0.206, 0.4505, 0.5547], ["Si", 0.3536, 0.9598, 0.8293], ["Zr", 0.7337, 0.6059, 0.4894], ["O", 0.7643, 0.6417, 0.7738], ["O", 0.8935, 0.3673, 0.9878], ["Si", 0.7812, 0.2814, 0.8615], ["O", 0.9688, 0.7306, 0.8307], ["O", 0.2779, 0.4904, 0.5965], ["O", 0.0117, 0.9252, 0.6407], ["Si", 0.9264, 0.4486, 0.8818], ["O", 0.3602, 0.9821, 0.7763], ["O", 0.445, 0.0092, 0.4613], ["Si", 0.3925, 0.3689, 0.9335], ["Zr", 0.221, 0.1478, 0.5823], ["O", 0.6081, 0.9496, 0.7304], ["O", 0.4423, 0.8363, 0.5303], ["O", 0.2856, 0.4676, 0.513], ["Si", 0.9747, 0.2952, 0.6447], ["O", 0.8939, 0.5373, 0.4646], ["O", 0.6037, 0.5944, 0.4478], ["O", 0.7878, 0.138, 0.8542], ["O", 0.0512, 0.1685, 0.6282], ["O", 0.9897, 0.4081, 0.6132], ["Si", 0.3255, 0.5921, 0.629], ["O", 0.2841, 0.4693, 0.7183], ["O", 0.059, 0.2125, 0.9517], ["Zr", 0.0227, 0.8127, 0.8928], ["O", 0.6653, 0.6683, 0.6211], ["O", 0.3827, 0.704, 0.6034], ["O", 0.4575, 0.2628, 0.9603], ["O", 0.6016, 0.1685, 0.6328]]}, "structure_after_r2scan": {"lattice_angstrom": [[10.88, 0.0, 0.0], [0.0, 10.88, 0.0], [0.0, 0.0, 32.365]], "sites_fractional": [["Si", 0.0062, 0.0071, 0.4089], ["Si", 0.2034, 0.2127, 0.4231], ["Si", 0.9891, 0.5379, 0.4225], ["Si", 0.2115, 0.7237, 0.4194], ["Si", 0.5128, 0.0383, 0.418], ["Si", 0.7318, 0.229, 0.423], ["Si", 0.5027, 0.4988, 0.4213], ["Si", 0.7978, 0.8139, 0.4223], ["Si", 0.1053, 0.3761, 0.3857], ["Si", 0.3643, 0.1361, 0.378], ["Si", 0.1292, 0.871, 0.3736], ["Si", 0.3695, 0.6224, 0.3817], ["Si", 0.629, 0.3767, 0.3801], ["Si", 0.8698, 0.1344, 0.3759], ["Si", 0.626, 0.8854, 0.3826], ["Si", 0.8702, 0.6488, 0.3771], ["Si", 0.9992, 0.256, 0.3362], ["Si", 0.2548, 0.0012, 0.3349], ["Si", 0.0011, 0.7519, 0.333], ["Si", 0.2442, 0.494, 0.3395], ["Si", 0.5003, 0.2544, 0.3366], ["Si", 0.7475, 0.0009, 0.3359], ["Si", 0.5005, 0.7507, 0.3395], ["Si", 0.7515, 0.5053, 0.3374], ["Si", 0.125, 0.125, 0.2941], ["Si", 0.375, 0.375, 0.2941], ["Si", 0.125, 0.625, 0.2941], ["Si", 0.375, 0.875, 0.2941], ["Si", 0.625, 0.125, 0.2941], ["Si", 0.875, 0.375, 0.2941], ["Si", 0.625, 0.625, 0.2941], ["Si", 0.875, 0.875, 0.2941], ["Si", 0.0, 0.0, 0.2521], ["Si", 0.25, 0.25, 0.2521], ["Si", 0.0, 0.5, 0.2521], ["Si", 0.25, 0.75, 0.2521], ["Si", 0.5, 0.0, 0.2521], ["Si", 0.75, 0.25, 0.2521], ["Si", 0.5, 0.5, 0.2521], ["Si", 0.75, 0.75, 0.2521], ["Si", 0.125, 0.375, 0.2101], ["Si", 0.375, 0.125, 0.2101], ["Si", 0.125, 0.875, 0.2101], ["Si", 0.375, 0.625, 0.2101], ["Si", 0.625, 0.375, 0.2101], ["Si", 0.875, 0.125, 0.2101], ["Si", 0.625, 0.875, 0.2101], ["Si", 0.875, 0.625, 0.2101], ["Si", 0.0, 0.25, 0.1681], ["Si", 0.25, 0.0, 0.1681], ["Si", 0.0, 0.75, 0.1681], ["Si", 0.25, 0.5, 0.1681], ["Si", 0.5, 0.25, 0.1681], ["Si", 0.75, 0.0, 0.1681], ["Si", 0.5, 0.75, 0.1681], ["Si", 0.75, 0.5, 0.1681], ["Si", 0.125, 0.125, 0.1261], ["Si", 0.375, 0.375, 0.1261], ["Si", 0.125, 0.625, 0.1261], ["Si", 0.375, 0.875, 0.1261], ["Si", 0.625, 0.125, 0.1261], ["Si", 0.875, 0.375, 0.1261], ["Si", 0.625, 0.625, 0.1261], ["Si", 0.875, 0.875, 0.1261], ["Si", 0.0018, 0.9971, 0.0815], ["Si", 0.2532, 0.2466, 0.0838], ["Si", 0.0049, 0.4957, 0.0839], ["Si", 0.2459, 0.7537, 0.085], ["Si", 0.5052, 0.9931, 0.085], ["Si", 0.7555, 0.2433, 0.0836], ["Si", 0.5047, 0.4956, 0.084], ["Si", 0.7544, 0.7458, 0.0826], ["Si", 0.1287, 0.3677, 0.041], ["Si", 0.3789, 0.1161, 0.0442], ["Si", 0.1272, 0.8736, 0.0377], ["Si", 0.3722, 0.6239, 0.047], ["Si", 0.6294, 0.3669, 0.0418], ["Si", 0.8795, 0.121, 0.0378], ["Si", 0.6253, 0.867, 0.0405], ["Si", 0.8832, 0.6206, 0.0406], ["Si", 0.9928, 0.2632, 0.9955], ["Si", 0.2816, 0.9788, 0.9987], ["Si", 0.0302, 0.7183, 0.997], ["Si", 0.2379, 0.518, 0.0042], ["Si", 0.5217, 0.2169, 0.0031], ["Si", 0.726, 0.0147, 0.9998], ["Si", 0.4702, 0.7602, 0.0032], ["Si", 0.7838, 0.4654, 0.0033], ["O", 0.7951, 0.0049, 0.7607], ["O", 0.0959, 0.2396, 0.8568], ["O", 0.788, 0.8136, 0.6845], ["Zr", 0.4146, 0.8236, 0.736], ["Zr", 0.5893, 0.501, 0.6539], ["O", 0.5026, 0.6785, 0.9624], ["O", 0.2258, 0.0098, 0.6396], ["O", 0.4364, 0.1137, 0.7057], ["O", 0.3925, 0.8692, 0.6815], ["O", 0.8261, 0.3229, 0.903], ["O", 0.6204, 0.1331, 0.4335], ["Si", 0.353, 0.3473, 0.4907], ["O", 0.1769, 0.2855, 0.5631], ["O", 0.4354, 0.2778, 0.525], ["Zr", 0.7392, 0.8085, 0.7452], ["Zr", 0.3264, 0.9174, 0.4961], ["Zr", 0.7562, 0.7036, 0.847], ["O", 0.076, 0.0296, 0.7086], ["Zr", 0.5163, 0.767, 0.5778], ["O", 0.4217, 0.5502, 0.659], ["O", 0.1845, 0.7495, 0.8847], ["O", 0.4296, 0.4106, 0.4541], ["O", 0.4637, 0.0347, 0.825], ["O", 0.1048, 0.8833, 0.7943], ["Zr", 0.4302, 0.0248, 0.6487], ["O", 0.5244, 0.9099, 0.6119], ["Si", 0.7647, 0.6618, 0.5879], ["O", 0.355, 0.8015, 0.8303], ["O", 0.5409, 0.4875, 0.7812], ["O", 0.8481, 0.5417, 0.5828], ["Zr", 0.0509, 0.7084, 0.7849], ["O", 0.1996, 0.634, 0.6611], ["O", 0.1077, 0.0964, 0.4345], ["O", 0.7112, 0.1338, 0.699], ["Zr", 0.5393, 0.2411, 0.574], ["Zr", 0.996, 0.9914, 0.7623], ["O", 0.8342, 0.8732, 0.8772], ["Zr", 0.1586, 0.1237, 0.9096], ["O", 0.014, 0.3009, 0.6921], ["O", 0.9246, 0.8146, 0.7524], ["O", 0.7711, 0.9503, 0.9558], ["Si", 0.7637, 0.3067, 0.5159], ["O", 0.6834, 0.7538, 0.9108], ["O", 0.3452, 0.5638, 0.8657], ["Zr", 0.648, 0.0167, 0.8316], ["O", 0.186, 0.6145, 0.8172], ["O", 0.2574, 0.2519, 0.4689], ["Zr", 0.5017, 0.4457, 0.84], ["O", 0.2797, 0.3131, 0.9034], ["O", 0.3154, 0.4664, 0.9645], ["O", 0.791, 0.2617, 0.4686], ["O", 0.2192, 0.0084, 0.5374], ["O", 0.6817, 0.8454, 0.8103], ["O", 0.3791, 0.8692, 0.9871], ["O", 0.6649, 0.4946, 0.7105], ["Si", 0.0102, 0.2711, 0.8182], ["O", 0.6353, 0.3185, 0.8478], ["O", 0.8212, 0.2395, 0.6409], ["O", 0.8424, 0.7775, 0.6046], ["Si", 0.8544, 0.8685, 0.6441], ["Si", 0.9474, 0.4354, 0.5716], ["O", 0.6245, 0.1189, 0.986], ["Zr", 0.2087, 0.4172, 0.8531], ["O", 0.7931, 0.0011, 0.6342], ["Si", 0.2015, 0.6014, 0.7105], ["O", 0.893, 0.3323, 0.5411], ["O", 0.8172, 0.5556, 0.8827], ["O", 0.2703, 0.708, 0.737], ["Si", 0.0883, 0.0124, 0.6597], ["O", 0.7652, 0.7661, 0.4682], ["Si", 0.7263, 0.8971, 0.9123], ["O", 0.1362, 0.6153, 0.9862], ["O", 0.9879, 0.1685, 0.7842], ["O", 0.0681, 0.5005, 0.5526], ["O", 0.6867, 0.6909, 0.5464], ["O", 0.9083, 0.915, 0.433], ["O", 0.2453, 0.2248, 0.7509], ["O", 0.087, 0.3869, 0.7978], ["Si", 0.6281, 0.5674, 0.7526], ["O", 0.8827, 0.3487, 0.8334], ["O", 0.5631, 0.6993, 0.7372], ["O", 0.7192, 0.5185, 0.9619], ["Si", 0.6709, 0.0656, 0.74], ["Zr", 0.6036, 0.5882, 0.924], ["Si", 0.2721, 0.6882, 0.8509], ["Zr", 0.401, 0.1429, 0.7634], ["O", 0.9816, 0.7623, 0.9513], ["O", 0.3827, 0.1402, 0.598], ["O", 0.5756, 0.3831, 0.6094], ["O", 0.0401, 0.9908, 0.9026], ["O", 0.6217, 0.979, 0.8901], ["O", 0.0469, 0.4658, 0.8856], ["O", 0.4939, 0.4333, 0.9092], ["Zr", 0.1317, 0.3553, 0.7365], ["O", 0.2514, 0.7939, 0.4619], ["O", 0.6015, 0.1479, 0.774], ["O", 0.6888, 0.4341, 0.5162], ["O", 0.5986, 0.6015, 0.8565], ["O", 0.2472, 0.0249, 0.8564], ["O", 0.2496, 0.0442, 0.955], ["Si", 0.7289, 0.1257, 0.6495], ["O", 0.0693, 0.5825, 0.7341], ["O", 0.6898, 0.2039, 0.543], ["O", 0.3516, 0.3488, 0.8215], ["O", 0.1082, 0.624, 0.4351], ["Si", 0.1999, 0.432, 0.5577], ["Si", 0.3349, 0.9529, 0.8264], ["Zr", 0.7351, 0.5941, 0.4858], ["O", 0.7474, 0.6314, 0.7766], ["O", 0.8899, 0.3712, 0.9862], ["Si", 0.7679, 0.2698, 0.8597], ["O", 0.9457, 0.7085, 0.835], ["O", 0.2659, 0.4777, 0.6], ["O", 0.0023, 0.8976, 0.6469], ["Si", 0.9048, 0.4397, 0.8842], ["O", 0.3284, 0.9653, 0.7727], ["O", 0.4377, 0.0034, 0.4602], ["Si", 0.3825, 0.3674, 0.9354], ["Zr", 0.2076, 0.1196, 0.5825], ["O", 0.5929, 0.9368, 0.734], ["O", 0.4488, 0.828, 0.5275], ["O", 0.2795, 0.4548, 0.5164], ["Si", 0.9666, 0.2666, 0.6467], ["O", 0.8938, 0.5237, 0.4621], ["O", 0.5968, 0.5852, 0.4478], ["O", 0.7872, 0.1301, 0.8476], ["O", 0.0438, 0.1391, 0.6324], ["O", 0.9929, 0.3768, 0.6152], ["Si", 0.3079, 0.5918, 0.629], ["O", 0.2591, 0.4634, 0.715], ["O", 0.0547, 0.2158, 0.9528], ["Zr", 0.0168, 0.8188, 0.895], ["O", 0.6496, 0.6447, 0.6207], ["O", 0.3615, 0.6958, 0.5989], ["O", 0.4468, 0.2609, 0.9619], ["O", 0.594, 0.1383, 0.6299]]}, "definitions": "The barrier for holes is the channel's valence edge less the insulator's, and that for electrons is the insulator's conduction edge less the channel's. By our own rule, the glass's valence edge passes over one filled level for every 20 anions, which in oxides usually puts it 0.2 to 0.7 eV under the highest, and with nitrogen can put it further. Its conduction edge passes over up to as many empty levels that are spread over fewer than ten atoms.", "run_times": ["r²SCAN and HSE06 on the channel's crystal in our DFT code (8 atoms): 26 s on 16 vCPUs (Intel Xeon).", "melt, quench and vibrations of the glass with PET-MAD, 6 runs (108 atoms): 3,154 to 3,234 s each on 4 vCPUs (AMD EPYC).", "r²SCAN relaxation of the glass in our DFT code, 6 runs (108 atoms): 109 to 678 s each on 16 vCPUs (AMD EPYC, Intel Xeon).", "levels of the glass in our DFT code, once with HSE06 and twice with dielectric-dependent PBE0, 6 runs (108 atoms): 219 to 726 s each on 16 vCPUs (AMD EPYC, Intel Xeon).", "melt and quench of the insulator on the channel with PET-MAD, 10 runs (224 atoms): 966 to 2,004 s each on 16 vCPUs (AMD EPYC, Intel Xeon).", "r²SCAN relaxation of the stack in our DFT code, 10 runs (224 atoms): 88 to 419 s each on 16 vCPUs (AMD EPYC, Intel Xeon)."]}